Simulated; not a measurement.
{"formula": "NiRh6Ga", "space_group": "C2/m", "property": "electric field gradients and quadrupole couplings", "method": {"name": "r²SCAN", "program": "our DFT code", "known_error": "In our tests on 74 crystals, none a known magnet or with a U, 83 quadrupole couplings lay typically 10% from the measured ones, but small ones can be far off, and in four salts with nearly degenerate d orbitals Fe's Mössbauer splittings were mostly 1.6 to 3 times too large."}, "notes": ["The gradients are for atoms at rest. Vzz is the tensor's principal value of largest size. A coupling is the size of eQVzz/h, for the isotope's tabulated quadrupole moment Q (Stone, IAEA, INDC(NDS)-0833, 2021). A site's number counts its element's sites in the structure's order.", "The gradient at Ni is less sure than the known error says. In our repeats of gradients over 0.3 × 10²¹ V/m² that passed our other checks, our DFT code's and VASP's sizes differed by over a quarter at 17 of 48 sites of Ni and 12 of 44 of Ir, against 4% of all others.", "The gradients are those of the magnetic state, whose order, uneven filling of the orbitals or slight distortion can give a site a gradient or an asymmetry that the structure's symmetry forbids. Where it makes a site's atoms differ, the largest is given. An NQR line leaves out the hyperfine field of that order, which would split it.", "The remaining notes are on the crystal's structure and ground state.", "r²SCAN can give a metal moments that are too large, or that the real one lacks, and can choose the wrong order."], "caution": "Some of these results are doubtful; see the notes after them.", "values": {"sites": {"Ni": {"Vzz_1e21_V_per_m2": -5.49, "asymmetry": 0.02, "isotope": "61Ni", "quadrupole_coupling_size_MHz": 21.5, "highest_NQR_line_MHz": 10.7}, "Rh1": {"Vzz_1e21_V_per_m2": 1.84, "asymmetry": 0.43}, "Rh2": {"Vzz_1e21_V_per_m2": 1.51, "asymmetry": 0.37}, "Rh3": {"Vzz_1e21_V_per_m2": -2.23, "asymmetry": 0.25}, "Ga": {"Vzz_1e21_V_per_m2": -0.78, "asymmetry": 0.42, "Vzz_axis": "at 40° to its shortest bond (to Rh)", "isotope": "69Ga", "quadrupole_coupling_size_MHz": 3.21, "highest_NQR_line_MHz": 1.65}}}, "structure": {"cell": {"a": 8.392, "b": 3.786, "c": 7.567, "beta": 116.84}, "sites": [["Ni", "2a", 0, 0, 0], ["Rh", "4i", 0.2512, 0, 0.3741], ["Rh", "4i", 0.2484, 0, 0.8751], ["Rh", "4i", 0.4991, 0, 0.7567], ["Ga", "2c", 0, 0, 0.5]], "relaxed_in": "r²SCAN", "starting_structure": "a calculated one from the Alexandria database"}, "ground_state": {"method": "r²SCAN", "program": "our DFT code", "energy_above_hull_meV_per_atom": 44, "magnetic_order": "ferromagnetic", "kind_of_order_is_decided_in_this_method": false}, "notes_on_the_results": {"notes": ["By Löwdin's projections, Ga's p orbital along the axis of Vzz holds 0.80 electrons, and the two across it 0.79 each on average. These counts move charge from anions to cations, so they compare only between sites with like neighbours, and to about 0.03 electron. In our tests an imbalance of under 0.2 electron followed the gradient poorly.", "At Ni, Rh1, Rh2 and Rh3, a coarser mesh of k-points may change the gradient by up to a quarter, or by 0.04 × 10²¹ V/m² where it is small.", "The remaining notes are on the crystal's structure and ground state.", "The magnetic order is undecided, since the lowest states are too close to rank with confidence."]}, "run_times": {"this_property": ["Our DFT code, r²SCAN single point with electric field gradients, 2 runs (8 atoms, spin-polarised): 1.9 min (1,944 k-points) and 2.6 min (3,888 k-points) on 16 vCPUs (AMD EPYC).", "Our DFT code, r²SCAN single point (8 atoms, 960 k-points, spin-polarised): 74 s on 16 vCPUs (AMD EPYC).", "Together these used 92 vCPU-minutes."]}}